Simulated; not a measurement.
{"formula": "AgAlSiSe4", "space_group": "I-4", "property": "point defect", "of": {"defect": "B on Si's site"}, "method": {"name": "HSE06 supercell at one k-point, with the atoms held where r²SCAN+rVV10 left them after a search in PBEsol, and corrected for its size", "program": "VASP 6.6.1, with our DFT code for the band gap and the permittivities, and pydefect 0.10.1 for the correction"}, "notes": ["Charges from +3 to −1 were calculated, in a supercell of 56 atoms whose images lie 11.5 Å apart. There, at one mean-value k-point, away from Γ, VASP relaxed 16 defect structures with PBEsol, and then, with r²SCAN+rVV10, the best at each charge that the defect held. A relaxation stops, often at its first step in the second functional, once it is predicted to gain under 4 meV more in the first or 8 meV in the second, and that gain is counted. One that runs out of steps may have up to 50 meV left. The size correction (after Kumagai and Oba) uses a static permittivity of 8.5 to 8.7 by axis.", "Each charge's spin was chosen at a k-point that splits degenerate levels, and in PBEsol unless another came close there, so a higher one may be the true one. Only the nearest neighbours are listed, so longer bonds may be left out.", "The remaining notes are on the crystal's structure and ground state.", "r²SCAN+rVV10 puts Cu's and Ag's filled d levels too high, so such a compound's gap is typically 0.6 to 1.1 eV too narrow, and can close."], "caution": "Some of these results are doubtful; see the notes after them.", "values": {"host_band_gap_eV": 2.94, "stable_charges": [0, -1], "further_charges_may_be_stable": true, "transition_levels": [{"charges": "0/-1", "above_valence_band_eV": null, "below_conduction_band_eV": null}]}, "structure": {"cell": {"a": 5.766, "c": 10.184}, "sites": [["Ag", "2a", 0, 0, 0], ["Al", "2c", 0, 0.5, 0.25], ["Si", "2b", 0, 0, 0.5], ["Se", "8g", 0.2166, 0.2304, 0.6354]], "relaxed_in": "r²SCAN+rVV10", "starting_structure": "a guess, made by putting other elements into a structure that a learned potential had relaxed, and scaling its cell"}, "ground_state": {"method": "r²SCAN+rVV10", "program": "our DFT code", "energy_above_hull_meV_per_atom": 0, "magnetic_order": "none"}, "notes_on_the_results": {"notes": ["VASP then ran HSE06 on three of the defect's structures and on the perfect cell, with the atoms held. Those are the states that were stable in r²SCAN or might become so, and the hybrid hasn't tested any other charge. The valence-band top is the perfect cell's highest level, moved by r²SCAN's step from its k-point to the true top, and the gap of 2.9 eV is HSE06's by our DFT code.", "A carrier that is widely spread in r²SCAN isn't shown to be localised in the hybrid. In so small a cell its exchange with itself and the size correction then make its level too deep, so that isn't settled. In our tests such acceptors came out 0.15 to 0.35 eV deeper than measured.", "A charge of +1 isn't counted, since its last carriers may belong to the host, and stay near the defect only in so small a cell. But it may be a real state of the defect.", "As the Fermi level rises through the gap, the defect's charge seems to go from +1 to 0, then −1. (+1/0) isn't settled, and came out 0.03 eV above the valence-band top and 2.91 eV below the conduction-band bottom. (0/−1) isn't settled, and came out 0.36 eV above the valence-band top and 2.58 eV below the conduction-band bottom.", "Counting from the valence-band top, the study from r²SCAN+rVV10's energies, in the same gap, has (0/−1) at 0.21 eV.", "At a charge of −1, it has 4 Se at 2.08 Å, where Si had 4 Se at 2.29 Å. At a charge of 0, with one unpaired electron and 48% of the atoms' spin on two Se and two Ag, it has 4 Se at 2.06 Å, where Si had 4 Se at 2.29 Å. At a charge of +1, with two unpaired electrons and 54% of the atoms' spin on four Se and four Ag, it has 4 Se at 2.06 Å, where Si had 4 Se at 2.29 Å.", "HSE06 often makes so wide a gap too narrow, by a few tenths of an eV or, in the widest, by over 2 eV, so levels may lie further from one edge or both than is given, and one just inside the true gap may be missed."], "on_the_method": {"known_error": "Only two deep acceptors' levels were checked, which were 0.06 and 0.13 eV deeper than measured."}}, "run_times": {"this_property": ["Our DFT code, r²SCAN single point, 2 runs (7 atoms): 13 s (245 k-points) and 14 s (4×4×4 k-mesh) on 4 vCPUs (AMD EPYC).", "Our DFT code, r²SCAN single point with band energies, 2 runs (7 atoms, 4×4×4 k-mesh): 12 s (bands at 19 k-points) and 20 s (bands at 63 k-points) on 4 vCPUs (AMD EPYC).", "Our DFT code, HSE06 single point with band energies (7 atoms, 4×4×4 k-mesh, bands at 4 k-points): 25 s on 16 vCPUs (AMD EPYC).", "Our DFT code, r²SCAN single point with band energies (7 atoms, 5×5×5 k-mesh, bands at 4 k-points): 6 s on 4 vCPUs (AMD EPYC).", "Our DFT code, r²SCAN DFPT Γ-point phonons, permittivity and Born charges with their ground state (7 atoms, 5×5×5 k-mesh, further k-points of its own for the field's response): 29 s on 16 vCPUs (Intel Xeon).", "pydefect, finite-size charge corrections, 26 runs: 1 to 3 s each on 4 vCPUs, summing to 52 s.", "Its runs, timed or not, include those on the perfect crystal, and the semilocal search for the defect's structures."]}}